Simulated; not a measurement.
{"formula": "LiAlGe", "space_group": "F-43m", "property": "doping limits", "method": {"name": "r²SCAN supercells of the charged native defects, at one k-point, corrected for their size, and set against HSE06's band edges", "program": "VASP 6.6.1, with our DFT code for the band edges and the permittivity, and pydefect 0.10.1 for the correction", "known_error": "Where two crystals' limits differed by 0.75 eV or more, the one with the lower value had reached the higher measured carrier density in 26 of 26 p-type pairs, mostly against three oxides, and 36 of 47 n-type ones, and in wide gaps the limits can be too hopeful by 0.7 eV or more."}, "notes": ["The limits are from vacancies of Li, Al and Ge; interstitial Li, Al and Ge; the antisites Ge on Li, Ge on Al, Li on Ge, Al on Li, Li on Al and Al on Ge. Net charges are in brackets, with any spin. With its electrons paired, each is taken at its usual charges, or, if it has none, at growing charges of both signs, up to one that is too great for it, and beyond 4 only as far as its ions' full charges lead. Unpaired electrons are tried where one of those states has a level for them. A listed state needn't be the defect's stable one anywhere in the gap, and at a high charge may include carriers that the host traps beside it. The supercell has 48 atoms, and its images lie 10.3 Å apart. There, at one mean-value k-point, away from Γ, VASP relaxed 64 defect structures with PBEsol, and then, with r²SCAN, each defect's best at each charge that it held. A relaxation stops, often at its first step in the second functional, once it is predicted to gain under 4 meV more in the first or 8 meV in the second, and that gain is counted. One that runs out of steps may have up to 50 meV left. The size correction (after Kumagai and Oba) uses a static permittivity of 16.9.", "A limit is the Fermi level at which the first of these native defects costs nothing, and says nothing of whether a dopant dissolves or is shallow."], "caution": "The crystal's structure or ground state is in some doubt; see the notes after the results.", "values": {"host_band_gap_eV": 0.42, "p_type_limit_above_valence_band_eV": -0.69, "n_type_limit_below_conduction_band_eV": -0.31, "growth_for_these_limits": "the best for each doping"}, "structure": {"cell": {"a": 5.968}, "sites": [["Li", "4a", 0, 0, 0], ["Al", "4b", 0.5, 0.5, 0.5], ["Ge", "4c", 0.25, 0.25, 0.25]], "relaxed_in": "r²SCAN", "starting_structure": "a measured one from the Crystallography Open Database"}, "ground_state": {"method": "r²SCAN", "program": "our DFT code", "energy_above_hull_meV_per_atom": 0, "magnetic_order": "none"}, "notes_on_the_results": {"notes": ["Aligned by the mean electrostatic potential, HSE06's valence-band top lies 0.14 eV below r²SCAN's, and its conduction-band bottom level with r²SCAN's, whose gap is 0.28 eV with the supercell's settings. The chemical potentials are bounded by the crystal's competing phases, calculated in our DFT code with r²SCAN at 0 K. Any lower form of its own formula is ignored.", "p-type limit: −0.69 eV, counted from the valence-band top into the gap, and so inside the band. Only with the Fermi level there would interstitial Li (+), Ge on Al (+) and Al on Li (2+) cost nothing. This is in the growth that favours p-type doping most, with chemical potentials, counted from the elements at 0 K, of −0.87 eV for Li, −0.20 eV for Al and −0.01 eV for Ge.", "In that growth, with the Fermi level at the valence-band top, the formation energies, in the order in which the donors would pin it, are 0.69 eV for interstitial Li (+), 0.69 eV for Ge on Al (+), 1.38 eV for Al on Li (2+), 3.46 eV for interstitial Al (3+), 2.59 eV for interstitial Al (2+, spin 1/2), 2.61 eV for interstitial Ge (2+), 4.02 eV for Ge on Li (3+), 5.57 eV for interstitial Ge (4+), 4.21 eV for interstitial Ge (3+, spin 1/2), 2.90 eV for Ge on Li (2+, spin 1/2), 3.30 eV for the Ge vacancy (2+), 5.69 eV for Li on Ge (3+), 2.04 eV for Ge on Li (+), 2.31 eV for interstitial Al (+), 4.62 eV for Li on Ge (2+, spin 1/2), 3.14 eV for the Ge vacancy (+, spin 1/2) and 4.21 eV for Li on Ge (+). Where a defect costs more at a greater charge, by these energies it never takes that charge with the Fermi level in the gap. Interstitial Li (+) has 4 Al at 2.66 Å, 4 Li at 2.67 Å and 6 Ge at 2.96 Å.", "n-type limit: −0.31 eV, counted from the conduction-band bottom into the gap, and so inside the band. Only with the Fermi level there would the Li vacancy (−) and Li on Al (2−) cost nothing. This is in the growth that favours n-type doping most, with chemical potentials, counted from the elements at 0 K, of −0.51 eV for Li, 0.00 eV for Al and −0.57 eV for Ge, in equilibrium with elemental Al.", "In that growth, with the Fermi level at the conduction-band bottom, the formation energies, in the order in which the acceptors would pin it, are 0.31 eV for the Li vacancy (−), 0.62 eV for Li on Al (2−), 0.66 eV for Al on Ge (−), 2.28 eV for the Al vacancy (3−), 3.26 eV for the Ge vacancy (3−, spin 1/2), 3.65 eV for Li on Ge (3−), 2.45 eV for the Al vacancy (2−, spin 1/2), 1.23 eV for Li on Al (−, spin 1/2), 4.99 eV for the Ge vacancy (4−), 3.22 eV for Li on Ge (2−, spin 1/2), 3.24 eV for the Ge vacancy (2−, spin 1), 4.99 eV for interstitial Ge (2−), 2.92 eV for the Ge vacancy (−, spin 3/2), 3.03 eV for Li on Ge (−, spin 1) and 4.78 eV for interstitial Ge (−, spin 1/2). Where a defect costs more at a greater charge, by these energies it never takes that charge with the Fermi level in the gap. Around the Li vacancy (−), its 4 nearest Ge (at first 2.58 Å away) move about 0.05 Å inwards, and its 6 nearest Al (at first 2.98 Å away) move about 0.05 Å inwards.", "The Ge vacancy (4+), the Ge vacancy (3+), Li on Ge (5+) and Li on Ge (4+) are left out, since each doesn't hold that charge here, and takes electrons from the valence band or from distant atoms. Interstitial Ge (4−), interstitial Ge (3−) and Ge on Li (−) are left out, since each doesn't hold that charge here, and gives electrons to the conduction band or to distant atoms. Whether a defect holds a charge was tested only in PBEsol or r²SCAN, so a state that is left out might be held with the Fermi level between r²SCAN's band edge and HSE06's. The p-type limit lies beyond r²SCAN's own band edge, so such a state could pin the Fermi level sooner. A hole or an electron in a wide orbital that is made of a band's own states is taken to move with that band's edge from r²SCAN to HSE06. The formation energies above include that change, which is 0.28 eV for interstitial Ge (4+), 0.14 eV for interstitial Ge (3+, spin 1/2), 0.28 eV for interstitial Al (3+), 0.28 eV for Ge on Li (3+), 0.14 eV for Ge on Li (2+, spin 1/2), 0.28 eV for Li on Ge (3+), −0.01 eV for the Ge vacancy (4−), −0.01 eV for the Ge vacancy (2−, spin 1), −0.01 eV for the Ge vacancy (−, spin 3/2), 0.14 eV for the Al vacancy (2−, spin 1/2), −0.01 eV for interstitial Ge (2−), −0.01 eV for Li on Ge (3−) and 0.14 eV for Li on Al (−, spin 1/2).", "The remaining notes are on the crystal's structure and ground state.", "Learned potentials relaxed some other structures of this formula and put them higher, and DFT didn't calculate them, so one may still be lower.", "In r²SCAN, a gap as narrow as this crystal's is often half the real one, or less."]}, "run_times": {"this_property": ["Our DFT code, r²SCAN single point (3 atoms, 6×6×6 k-mesh): 4 s on 4 vCPUs (AMD EPYC).", "Our DFT code, HSE06 single point with band energies (3 atoms, 7×7×7 k-mesh, bands at 2 k-points): 19 s on 16 vCPUs (AMD EPYC).", "Our DFT code, r²SCAN single point with band energies (3 atoms, 7×7×7 k-mesh, bands at 4 k-points): 5 s on 4 vCPUs (AMD EPYC).", "Our DFT code, r²SCAN DFPT Γ-point phonons, permittivity and Born charges with their ground state (3 atoms, 7×7×7 k-mesh, 10×10×10 k-mesh for the density and further k-points of its own for the field's response): 20 s on 4 vCPUs (AMD EPYC).", "pydefect, finite-size charge corrections, 100 runs: 2 to 3 s each on 4 vCPUs, summing to 3.8 min.", "Its runs, timed or not, include those on the perfect crystal, and any on an element, but not those behind its hull of competing phases."]}}